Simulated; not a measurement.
{"formula": "IrSb3", "space_group": "Im-3", "property": "sound speeds, the Debye temperature, and rough estimates of the thermal conductivity", "method": {"name": "Christoffel's equation for sound, starting from the crystal as relaxed in r²SCAN+D4", "program": "dft", "run_in": "r²SCAN+D4", "by_quantity": ["Debye temperature, longitudinal speed of sound, transverse speed of sound: r²SCAN+D4, from the elastic constants"], "in_general": "The elastic constants, from strained cells in the ground state's own method, give the speeds and the Debye temperature. Cahill's model gives the conductivity of a glass, and Slack's formula a rough one for the crystal, with no scattering calculated and the anharmonicity guessed from Poisson's ratio. In our test on 51 measured crystals, with r²SCAN's elastic constants, Slack's was typically off by a factor of 2.6, either way. The ground state's own program gives the stresses. Our own scripts fit the elastic constants to them, and apply the published formulas."}, "structure": {"cell": {"a": 9.294}, "sites": [["Ir", "8c", 0.25, 0.25, 0.25], ["Sb", "24g", 0, 0.1533, 0.3398]], "relaxed_in": "r²SCAN+D4", "starting_structure": "a measured one from the Crystallography Open Database"}, "values": {"longitudinal_sound_speed_of_a_polycrystal_in_km/s": 4.72, "shear_sound_speed_of_a_polycrystal_in_km/s": 2.75, "Debye_mean_of_the_sound_speeds_in_km/s": 3.05, "highest_sound_speed_in_any_direction_in_km/s": 4.95, "lowest_sound_speed_in_any_direction_in_km/s": 2.58, "acoustic_impedance_of_a_polycrystal_in_MRayl": 43.5, "Debye_temperature_from_the_elastic_constants_in_K": 310, "least_lattice_thermal_conductivity_at_300_K_by_Cahill's_model_in_W/(m_K)": 0.62, "lattice_thermal_conductivity_at_300_K_by_Slack's_formula_in_W/(m_K)": 9.6}, "notes_on_the_results": {"notes": ["Sound, from the elastic constants by the DFT code's r²SCAN+D4: in a polycrystal 4.72 km/s lengthwise and 2.75 in shear, from a bulk modulus of 112 GPa, a shear modulus of 69.9 GPa and a density of 9.22 g/cm³. Its acoustic impedance is 43.5 MRayl.", "The three waves' speeds in km/s are 4.95, 2.58 and 2.58 along a. Over all directions they range from 2.58 to 4.95.", "Debye temperature: 310 K, from a mean speed of 3.05 km/s, which is over the single crystal's directions and weights the slowest waves most.", "Cahill's model gives 0.62 W/(m K) at 300 K for the conductivity that its lattice would have as a glass, which is roughly the least that it could have.", "Slack's formula gives 9.6 W/(m K) at 300 K, for 16 atoms in the primitive cell and a Grüneisen parameter of 1.46, which is only guessed from Poisson's ratio, 0.24. No scattering of phonons was calculated.", "A scan of these strained cells with the program dftd4 found no sharp step in D4."]}, "run_times": {"this_calculation": ["r²SCAN+D4 relaxation in a fixed cell for the elastic constants, 3 runs (16 atoms, 9×9×9 k-mesh): from 27 s (3 steps) to 3.4 min (5 steps) on 16 vCPUs (AMD EPYC), summing to 6.7 min.", "dftd4, D4 dispersion coefficients under strain (16 atoms): 1 s on 4 vCPUs (AMD EPYC).", "Together these used 1.8 vCPU-hours."]}}